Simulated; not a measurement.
{"formula": "BeCdSn2P4", "space_group": "I-4", "property": "piezoelectric response", "method": {"name": "r²SCAN, from the Berry phases and stresses of strained cells, the Born charges and the vibrations at Γ, at 0 K", "program": "dft", "known_error": "In our tests of r²SCAN on three crystals like wurtzite, d₃₃ was 2 to 20% from the measured one, and a soft crystal's coefficients, or those whose electrons' and atoms' parts largely cancel, can be much further off."}, "notes": ["The coefficients are the independent ones of one domain, in Voigt's notation, with x along a and y in the plane of a and b. e is for a held strain, and d for a free crystal.", "The values leave out spin–orbit coupling.", "The remaining notes are on the crystal's structure and ground state.", "The gap in r²SCAN is typically 20 to 30% too narrow, by our tests."], "caution": "Some of these results are doubtful; see the notes after them.", "values": {"largest_longitudinal_e_C_per_m2": 0.02, "largest_longitudinal_d_pC_per_N": 0.2, "largest_shear_d_pC_per_N": 0.9, "size_of_hydrostatic_d_pC_per_N": 0.0, "largest_longitudinal_g_mV_m_per_N": 1.9, "largest_thickness_coupling_k2_percent": 0.0, "largest_shear_thickness_coupling_k2_percent": 0.0, "largest_clamped_film_e31f_C_per_m2": 0.03, "largest_harvesting_figure_GPa": 0.0, "e_C_per_m2": {"e14": 0.01, "e15": 0.0, "e31": 0.02, "e36": 0.01}, "d_pC_per_N": {"d14": 0.1, "d15": 0.1, "d31": 0.4, "d36": 0.3}, "elastic_constants_GPa": {"C11": 107, "C12": 52.7, "C13": 53.3, "C33": 113, "C44": 52.9, "C66": 52.8, "C16": 0.1}}, "structure": {"cell": {"a": 5.638, "c": 11.347}, "sites": [["Be", "2a", 0, 0, 0], ["Cd", "2c", 0, 0.5, 0.25], ["Sn", "2b", 0, 0, 0.5], ["Sn", "2d", 0, 0.5, 0.75], ["P", "8g", 0.2232, 0.2279, 0.8858]], "relaxed_in": "r²SCAN", "starting_structure": "a calculated one from the Open Quantum Materials Database"}, "ground_state": {"method": "r²SCAN", "program": "dft", "energy_above_hull_meV_per_atom": 28, "magnetic_order": "none"}, "notes_on_the_results": {"notes": ["The longitudinal e is largest in size along (x, y, z) = (−0.30, 0.76, 0.58), at −0.02 C/m². Of that, −0.55 comes from the electrons with the atoms held, and +0.53 from the atoms' shifts.", "A plate's most nearly longitudinal thickness vibration has a coupling k² of under 0.1%, however the plate is cut. A shear thickness vibration's k² is under 0.1% in any cut.", "In a film that its substrate holds in the plane, the transverse coefficient e₃₁,f, which is the charge on its faces for a stretch in the plane, is up to 0.03 C/m² in size, with the film's normal along c. The harvesting figure e₃₁,f²/ε is under 0.1 GPa.", "In size, the largest longitudinal d is 0.2 pC/N, along (x, y, z) = (−0.20, 0.79, 0.58). The largest voltage coefficient g of a plate with electrodes on its faces, which is d over the free crystal's permittivity, both along its normal, is 1.9 mV m/N, along (x, y, z) = (−0.20, 0.79, 0.58). The largest shear coefficient of any cut is 0.9 pC/N in size, with the field along c, and the shear in the plane normal to the field. The crystal isn't polar, so an equal pressure on all sides gives no polarisation.", "No total e here reaches 0.1 C/m², and two programs' values can differ by 0.02 C/m², so e and the figures that follow from it are rough."]}, "run_times": {"this_property": ["r²SCAN DFPT Γ-point phonons, permittivity and Born charges with their ground state (8 atoms, 128 k-points, 432-point k-mesh for the density and further k-points of its own for the field's response): 75 s on 16 vCPUs (AMD EPYC).", "r²SCAN single point with Berry-phase polarisation, 5 runs (8 atoms, 6×6×6 k-mesh): 27 to 63 s each on 4 vCPUs (AMD EPYC), summing to 4.0 min.", "Together these used 36 vCPU-minutes."]}}